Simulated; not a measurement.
{"formula": "Li2CdZnP2", "space_group": "R3m", "property": "electric field gradients and quadrupole couplings", "method": {"name": "r²SCAN", "program": "dft", "known_error": "In our tests on 74 crystals, 83 quadrupole couplings of various elements lay typically 10% from the measured ones, and within 25% four times in five, though small ones can be far off."}, "notes": ["The gradients are for atoms at rest. Vzz is the tensor's principal value of largest size. A coupling is the size of eQVzz/h, for the isotope's tabulated quadrupole moment Q (Stone, IAEA, INDC(NDS)-0833, 2021). A site's number counts its element's sites in the structure's order.", "The remaining notes are on the crystal's structure and ground state.", "The gap in r²SCAN is typically 20 to 30% too narrow, by our tests."], "values": {"sites": {"Li1": {"Vzz_1e21_V_per_m2": 0.021, "asymmetry": 0.0, "isotope": "7Li", "quadrupole_coupling_size_MHz": 0.02, "highest_NQR_line_MHz": 0.01}, "Li2": {"Vzz_1e21_V_per_m2": 0.008, "asymmetry": 0.0, "isotope": "7Li", "quadrupole_coupling_size_MHz": 0.0082, "highest_NQR_line_MHz": 0.0041}, "Cd": {"Vzz_1e21_V_per_m2": 0.177, "asymmetry": 0.0}, "Zn": {"Vzz_1e21_V_per_m2": -1.15, "asymmetry": 0.0, "Vzz_axis": "along c (towards a neighbouring P)", "isotope": "67Zn", "quadrupole_coupling_size_MHz": 3.4, "highest_NQR_line_MHz": 1.02}, "P1": {"Vzz_1e21_V_per_m2": -0.59, "asymmetry": 0.0}, "P2": {"Vzz_1e21_V_per_m2": 1.21, "asymmetry": 0.0}}}, "structure": {"cell": {"a": 4.172, "c": 20.504}, "sites": [["Li", "3a", 0, 0, 0], ["Li", "3a", 0, 0, 0.4971], ["Cd", "3a", 0, 0, 0.2483], ["Zn", "3a", 0, 0, 0.7484], ["P", "3a", 0, 0, 0.3766], ["P", "3a", 0, 0, 0.8677]], "relaxed_in": "r²SCAN", "starting_structure": "a calculated one from the Materials Project"}, "ground_state": {"method": "r²SCAN", "program": "dft", "energy_above_hull_meV_per_atom": 17, "magnetic_order": "none"}, "run_times": {"this_property": ["r²SCAN single point with electric field gradients (6 atoms, 392 k-points): 5 s on 4 vCPUs (AMD EPYC)."]}}